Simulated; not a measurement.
{"formula": "Sc2Zr", "space_group": "R32", "property": "plasma frequency and Fermi velocity", "method": {"name": "r²SCAN", "program": "The DFT code and BoltzTraP2 26.3.1", "known_error": "In our tests on 28 metals, its plasma frequencies missed the measured ones by 13% in the median and were mostly too high, most of all in the magnets Fe and FeSn, at 1.7 and 2.6 times the measured."}, "notes": ["BoltzTraP2 interpolated the bands from 417 irreducible k-points. The sums over the Fermi surface are at 300 K, without spin–orbit coupling. The plasma frequency is Drude's, unscreened. All electrons are taken to have one mean free path λ, which isn't calculated. Correlations that make electrons heavier are left out.", "These are the figures of the magnetic order that is given, and can change much with that order."], "caution": "The crystal's structure or ground state is in some doubt; see the notes after the results.", "structure": {"cell": {"a": 5.693, "c": 15.522}, "sites": [["Sc", "3a", 0, 0, 0], ["Sc", "9e", 0.6715, 0, 0.5], ["Zr", "6c", 0, 0, 0.3312]], "relaxed_in": "r²SCAN", "starting_structure": "a calculated one from the Alexandria database"}, "values": {"plasma_frequency_eV": 2.31, "rms_fermi_velocity_1e5_m_per_s": 2.06, "resistivity_times_mean_free_path_1e-16_ohm_m2": 20.9, "lowest_plasma_frequency_eV": 2.17, "highest_plasma_frequency_eV": 2.58, "resistivity_times_mean_free_path_along_best_axis_1e-16_ohm_m2": 18.5, "resistivity_times_mean_free_path_along_worst_axis_1e-16_ohm_m2": 22.3, "spin_polarisation_of_current_percent": 11}, "ground_state": {"method": "r²SCAN", "program": "dft", "energy_above_hull_meV_per_atom": 20, "magnetic_order": "ferrimagnetic"}, "notes_on_the_results": {"notes": ["The plasma frequency is 2.17 eV in the ab plane and 2.58 along c, with a root mean square of 2.31.", "The resistivity times λ is 22.3 × 10⁻¹⁶ Ω m² in the ab plane and 18.5 along c, with a harmonic mean of 20.9.", "The mean plasma frequency is 1.72 eV for the majority spin and 1.54 eV for the minority spin, which add in squares. In these sums the two spins have 0.76 and 0.41 states per eV and atom, with root-mean-square velocities of 1.90 and 2.32 × 10⁵ m/s. With one relaxation time, the current's spin polarisation is 11%, in favour of the majority spin.", "The remaining notes are on the crystal's structure and ground state.", "Another structure of this formula, one from the Materials Project in space group C2/m, lies 15 meV per atom below the crystal.", "DFT often gives a metal weak moments that the real one lacks, so this one's may not be real."]}, "run_times": {"this_property": ["r²SCAN single point with band energies, 5 runs (6 atoms, 9×9×9 k-mesh, spin-polarised): from 22 s to 50 s (both of those: bands at 320 k-points) on 16 vCPUs, summing to 2.9 min.", "BoltzTraP2, band interpolation and Boltzmann transport, 3 runs (6 atoms, 12 bands): from 7 s (65 irreducible k-points) to 9 s (189 irreducible k-points) on 4 vCPUs (Intel Xeon), summing to 24 s.", "Together these used 47 vCPU-minutes."]}}